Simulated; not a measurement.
{"formula": "MnFeTe4", "space_group": "P2/m", "property": "plasma frequency and Fermi velocity", "method": {"name": "r²SCAN+rVV10", "program": "The DFT code and BoltzTraP2 26.3.1", "known_error": "In our tests on 28 metals, its plasma frequencies missed the measured ones by 13% in the median and were mostly too high, most of all in the magnets Fe and FeSn, at 1.7 and 2.6 times the measured."}, "notes": ["BoltzTraP2 interpolated the bands from 2712 irreducible k-points. The sums over the Fermi surface are at 300 K, without spin–orbit coupling. The plasma frequency is Drude's, unscreened. All electrons are taken to have one mean free path λ, which isn't calculated. Correlations that make electrons heavier are left out.", "These are the figures of the magnetic order that is given, and can change much with that order.", "The remaining notes are on the crystal's structure and ground state.", "r²SCAN+rVV10 can give a metal moments that are too large, or that the real one lacks, and can choose the wrong order."], "structure": {"cell": {"a": 5.813, "b": 3.948, "c": 6.649, "beta": 89.67}, "sites": [["Mn", "1a", 0, 0, 0], ["Fe", "1f", 0, 0.5, 0.5], ["Te", "2m", 0.2464, 0, 0.342], ["Te", "2n", 0.2582, 0.5, 0.8301]], "relaxed_in": "r²SCAN+rVV10", "starting_structure": "a calculated one from the Alexandria database"}, "values": {"plasma_frequency_eV": 4.12, "rms_fermi_velocity_1e5_m_per_s": 6.0, "resistivity_times_mean_free_path_1e-16_ohm_m2": 19.0, "lowest_plasma_frequency_eV": 4.01, "highest_plasma_frequency_eV": 4.24, "resistivity_times_mean_free_path_along_best_axis_1e-16_ohm_m2": 18.3, "resistivity_times_mean_free_path_along_worst_axis_1e-16_ohm_m2": 20.0, "spin_polarisation_of_current_percent": 66}, "ground_state": {"method": "r²SCAN+rVV10", "program": "dft", "energy_above_hull_meV_per_atom": 48, "magnetic_order": "ferromagnetic"}, "notes_on_the_results": {"notes": ["The plasma frequency is 4.24 eV along b, 4.11 at 21° from [101] and 4.01 at 13° from [10−1], with a root mean square of 4.12.", "The resistivity times λ is 18.3 × 10⁻¹⁶ Ω m² along b, 18.8 at 21° from a and 20.0 at 20° from [10−1], with a harmonic mean of 19.0.", "The mean plasma frequency is 3.76 eV for the majority spin and 1.70 eV for the minority spin, which add in squares. In these sums the two spins have 0.33 and 0.13 states per eV and atom, with root-mean-square velocities of 6.46 and 4.65 × 10⁵ m/s. With one relaxation time, the current's spin polarisation is 66%, in favour of the majority spin."]}, "run_times": {"this_property": ["r²SCAN+rVV10 single point with band energies, 11 runs (6 atoms, 588 k-points, spin-polarised): from 41 s (bands at 485 k-points) to 77 s (bands at 678 k-points) on 16 vCPUs (Intel Xeon), summing to 10 min.", "BoltzTraP2, band interpolation and Boltzmann transport, 4 runs (6 atoms, 12 bands): from 9 s (371 irreducible k-points) to 43 s (2,712 irreducible k-points) on 4 vCPUs, summing to 77 s.", "Together these used 2.9 vCPU-hours."]}}